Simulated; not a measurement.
{"formula": "PtAsP", "space_group": "P2_13", "property": "surface energy and band edges", "of": {"face": "(2 1 0)", "termination": "P, with P at 0.13 Å and 2 Pt at 0.47 Å beneath it as cut"}, "method": {"name": "r²SCAN on a slab, with HSE06 for the band edges that are marked so", "program": "dft", "known_error": "In our tests on ten faces, ionisation energies were on average 0.4 eV off in HSE06 and 0.8 in r²SCAN, and up to 1.1 and 1.7 too low (MgO), and seven faces' affinities 0.3 and 0.4 eV off on average, and up to 0.9 and 1.2; the surface energy is untested."}, "notes": ["The band edges given are the crystal's own.", "Broken As–P bonds may be left dangling, and a face that rebonds can have a far lower energy and other band edges.", "The surface stress is rough: in our test on one face of a metal, it went from 0.8 to 1.9 N/m with the mesh and the thickness.", "The cut breaks 7.8 Pt–As (2.50 Å), 5.2 Pt–P (2.41 Å) and 2.6 As–P (2.30 Å) bonds per nm², for the two new faces together.", "The slab is bare and stoichiometric. A learned potential (PET-OMat) chose its cut and starting positions, from which r²SCAN relaxed it, with its middle held. A reconstruction may have been missed.", "The values leave out spin–orbit coupling."], "caution": "Some of these results are doubtful; see the notes after them.", "values": {"surface_energy_J_per_m2": 1.8, "ionisation_energy_eV": 5.37, "electron_affinity_eV": 4.56, "ionisation_energy_hse06_eV": 5.51, "electron_affinity_hse06_eV": 4.39, "work_function_eV": 5.11, "gap_at_face_eV": 0.0, "tensile_surface_stress_averaged_over_directions_N_per_m": 0.9, "outer_atoms_move_out_from_slab_middle_A": {"P": -0.13}}, "structure": {"cell": {"a": 5.866}, "sites": [["Pt", "4a", 0.2591, 0.2591, 0.2591], ["As", "4a", 0.636, 0.636, 0.636], ["P", "4a", 0.8628, 0.8628, 0.8628]], "relaxed_in": "r²SCAN", "starting_structure": "a calculated one from the Materials Project", "slab": {"atoms": 72, "thickness_A": 15.7, "surface_cell": {"a": 5.87, "b": 13.12, "gamma": 90.0}}}, "ground_state": {"method": "r²SCAN", "program": "dft", "energy_above_hull_meV_per_atom": 17, "magnetic_order": "none"}, "notes_on_the_results": {"notes": ["Relaxing forms new As–P bonds of 2.57 Å in place of severed ones.", "The face has states of its own at the Fermi level. Moments or a larger reconstruction could open a gap and lower the energy.", "HSE06 was run on a mesh that is coarse for a slab with no gap, so its band edges are less sure.", "Another cut of this face gives 1.68 J/m², as the mean of its two sides.", "The remaining notes are on the crystal's structure and ground state.", "At its size, the gap in r²SCAN is typically 20 to 40% too narrow, by our tests, and can be under half the real one."]}, "run_times": {"this_property": ["The learned potential PET-OMat, first guess at the structure, which DFT may not use (12 atoms): 10 s on 4 vCPUs (AMD EPYC).", "The learned potential PET-OMat, screening and relaxations of candidate slabs, 4 runs (at most 128 atoms): from 53 s (1 face) to 4.9 min (8 faces) on 16 vCPUs, summing to 9.1 min.", "r²SCAN relaxation in a fixed cell (24 atoms, 16 k-points, cell with vacuum, 5 steps): 77 s on 4 vCPUs (Intel Xeon Platinum 8488C).", "r²SCAN relaxation in a fixed cell, 9 runs (cell with vacuum): from 21 s (36 atoms, 16 k-points, 5 steps) to 2.9 min (48 atoms, 21 k-points, 6 steps) on 16 vCPUs, summing to 14 min.", "r²SCAN single point, 13 runs: from 19 s (12 atoms, 150 k-points) to 5.5 min (72 atoms, 15 k-points, cell with vacuum) on 4 vCPUs, summing to 24 min.", "r²SCAN single point, 12 runs: from 24 s (48 atoms, 8 k-points, cell with vacuum) to 8.9 min (144 atoms, 28 k-points, cell with vacuum) on 16 vCPUs, summing to 28 min.", "r²SCAN single point (48 atoms, 50 k-points, cell with vacuum): 7 s on one H100 GPU.", "r²SCAN single point with band energies, 4 runs (cell with vacuum): from 52 s (36 atoms, 25 k-points, bands at 28 k-points) to 4.6 min (60 atoms, 20 k-points, bands at 22 k-points) on 16 vCPUs, summing to 13 min.", "r²SCAN single point with band energies (12 atoms, 5×5×5 k-mesh, bands at 1 k-point): 10 s on 4 vCPUs (Intel Xeon Platinum 8488C).", "HSE06 single point with band energies (12 atoms, 5×5×5 k-mesh, bands at 6 k-points): 57 s on 16 vCPUs (AMD EPYC).", "HSE06 single point, 4 runs (cell with vacuum): from 34 s (24 atoms, 9 k-points) to 5.5 min (48 atoms, 8 k-points) on 16 vCPUs (AMD EPYC), summing to 11 min.", "Together these used 22 vCPU-hours and 7 s of an H100.", "These runs were for 6 cuts of its faces together."]}}